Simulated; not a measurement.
{"formula": "V3Mo2Cr", "space_group": "Cmmm", "property": "electric field gradients and quadrupole couplings", "method": {"name": "r²SCAN", "program": "dft", "known_error": "In our tests on 74 crystals, none a known magnet or with a U, 83 quadrupole couplings lay typically 10% from the measured ones, but small ones can be far off, and in four salts with nearly degenerate d orbitals Fe's Mössbauer splittings were mostly 1.6 to 3 times too large."}, "notes": ["The gradients are for atoms at rest. Vzz is the tensor's principal value of largest size. A coupling is the size of eQVzz/h, for the isotope's tabulated quadrupole moment Q (Stone, IAEA, INDC(NDS)-0833, 2021). A site's number counts its element's sites in the structure's order.", "The gradients are those of the magnetic state, whose order, uneven filling of the orbitals or slight distortion can give a site a gradient or an asymmetry that the structure's symmetry forbids. Where it makes a site's atoms differ, the largest is given. An NQR line leaves out the hyperfine field of that order, which would split it.", "The remaining notes are on the crystal's structure and ground state.", "r²SCAN puts the magnetic metals Cr, Fe and Co too low in energy beside many of their compounds, so one that has been made can seem unstable, most of all where that element is among its competing phases.", "r²SCAN can give a metal moments that are too large, or that the real one lacks, and can choose the wrong order."], "caution": "Some of these results are doubtful; see the notes after them.", "values": {"sites": {"V1": {"Vzz_1e21_V_per_m2": -0.23, "asymmetry": 0.71, "Vzz_axis": "along a", "isotope": "51V", "quadrupole_coupling_size_MHz": 0.293, "highest_NQR_line_MHz": 0.059}, "V2": {"Vzz_1e21_V_per_m2": 0.21, "asymmetry": 0.26, "Vzz_axis": "along a", "isotope": "51V", "quadrupole_coupling_size_MHz": 0.266, "highest_NQR_line_MHz": 0.057}, "Mo1": {"Vzz_1e21_V_per_m2": -0.78, "asymmetry": 0.88, "isotope": "95Mo", "quadrupole_coupling_size_MHz": 0.413, "highest_NQR_line_MHz": 0.111}, "Mo2": {"Vzz_1e21_V_per_m2": 0.74, "asymmetry": 0.27, "isotope": "95Mo", "quadrupole_coupling_size_MHz": 0.393, "highest_NQR_line_MHz": 0.116}, "Mo3": {"Vzz_1e21_V_per_m2": null}, "Cr": {"Vzz_1e21_V_per_m2": -0.58, "asymmetry": 0.17, "isotope": "53Cr", "quadrupole_coupling_size_MHz": 2.11, "highest_NQR_line_MHz": 1.06}}}, "structure": {"cell": {"a": 4.268, "b": 12.835, "c": 6.068}, "sites": [["V", "4k", 0, 0, 0.2527], ["V", "8n", 0, 0.3323, 0.2532], ["Mo", "2b", 0.5, 0, 0], ["Mo", "2c", 0.5, 0, 0.5], ["Mo", "4i", 0, 0.1667, 0], ["Cr", "4j", 0, 0.1693, 0.5]], "relaxed_in": "r²SCAN", "starting_structure": "a calculated one from the Alexandria database"}, "ground_state": {"method": "r²SCAN", "program": "dft", "energy_above_hull_meV_per_atom": 42, "magnetic_order": "antiferromagnetic"}, "notes_on_the_results": {"notes": ["In 10²¹ V/m², Vzz comes out as −0.09 (asymmetry 0.54) at Mo3. That isn't given as a value, since it changes much with the k-points.", "At V1, a coarser mesh of k-points changes the gradient by 16%.", "At V2, a coarser mesh of k-points changes the gradient by 12%.", "By Löwdin's projections, V1's d orbitals hold 3.92 electrons, and dxy + dx²−y² − (dxz + dyz)/2 − dz² is −0.03, with z along the axis of Vzz; V2's d orbitals hold 3.92 electrons, and dxy + dx²−y² − (dxz + dyz)/2 − dz² is +0.02, with z along the axis of Vzz. These counts move charge from anions to cations, so they compare only between sites with like neighbours, and to about 0.03 electron. A positive imbalance makes Vzz more positive, but uneven p orbitals, which aren't counted, often outweigh it.", "At Mo1, Mo2 and Cr, a coarser mesh of k-points may change the gradient by up to a quarter, or by 0.04 × 10²¹ V/m² where it is small.", "Where the asymmetry is near 1, Vzz's sign and axis say little."]}, "run_times": {"this_property": ["r²SCAN single point with electric field gradients, 2 runs (24 atoms, spin-polarised): 88 s (288 k-points) and 2.5 min (576 k-points) on 16 vCPUs (AMD EPYC).", "r²SCAN single point (24 atoms, 288 k-points, spin-polarised): 1.7 min on 16 vCPUs (AMD EPYC).", "Together these used 90 vCPU-minutes."]}}